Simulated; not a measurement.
{"formula": "Zn4Si2O7(OH)2·H2O", "space_group": "Imm2", "property": "the elastic constants, and the bulk, shear and Young's moduli", "method": {"name": "small strains, starting from the crystal as relaxed in vdW-DF2", "program": "VASP 6.6.1", "run_in": "vdW-DF2", "as_run": ["VASP strained the relaxed crystal, in vdW-DF2."], "in_general": "The cell is strained slightly along each independent direction, its atoms are relaxed, and the elastic constants are read from the stresses, in the ground state's own method and magnetic order. The moduli are Hill's means for a dense polycrystal at 0 K. They say how a perfect crystal gives at first, and nothing of when it yields or breaks. Our DFT code, VASP or ABINIT gives the forces and stresses, and our own scripts fit the constants to them. Outside our DFT code they also relax the atoms, and they correct VASP's stress for its cutoff."}, "notes": ["VASP strained the relaxed crystal, in vdW-DF2."], "values": {"bulk_modulus_in_GPa": 76, "shear_modulus_in_GPa": 24, "Young's_modulus_in_GPa": 65}, "structure": {"cell": {"a": 8.6, "b": 10.952, "c": 5.247}, "sites": [["Zn", "8e", 0.2031, 0.1633, 0], ["H", "4c", 0.3774, 0, 0.1693], ["H", "4c", 0.4119, 0, 0.644], ["Si", "4d", 0, 0.1459, 0.5063], ["O", "2a", 0, 0, 0.5871], ["O", "2b", 0, 0.5, 0.026], ["O", "4c", 0.3053, 0, 0.0259], ["O", "4d", 0, 0.1666, 0.196], ["O", "8e", 0.1587, 0.2044, 0.6346]], "relaxed_in": "vdW-DF2", "starting_structure": "a measured one from the Crystallography Open Database"}, "notes_on_the_results": {"notes": ["Elastic constants in GPa (atoms relaxed under strains of about 1%, x along a and y in the plane of a and b): C₁₁ = 103, C₁₂ = 74.7, C₁₃ = 47.8, C₂₂ = 130, C₂₃ = 48.1, C₃₃ = 115, C₄₄ = 15.4, C₅₅ = 32.0, C₆₆ = 20.9.", "A polycrystal, by Hill's mean: bulk modulus 75.7 GPa, shear modulus 24.0 GPa, Young's modulus 65.2 GPa, Poisson's ratio 0.36."]}, "run_times": {"this_calculation": ["The learned potential PET-OMat, finite-difference Hessian to precondition DFT's relaxation, 7 runs (20 atoms): 10 to 19 s each on 4 vCPUs, summing to 86 s.", "VASP, vdW-DF2 relaxation in a fixed cell for the elastic constants, 7 runs (20 atoms, 96 k-points): from 98 s (1 step) to 9.3 min (8 steps) on 32 vCPUs, summing to 39 min.", "Together these used 21 vCPU-hours."]}}